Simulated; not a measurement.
{"formula": "BaMg2Bi2", "space_group": "P-3m1", "property": "point defect", "of": {"defect": "C on Bi's site"}, "method": {"name": "r²SCAN+rVV10 supercell at one k-point, searched from several starting structures in PBEsol, corrected for its size, and set against HSE06's band edges", "program": "VASP 6.6.1, with our DFT code for the band edges and the permittivity, and pydefect 0.10.1 for the correction", "known_error": "Twenty-four acceptors' levels were 0.26 eV from measured ones on average, and mostly too deep; formation energies were 0.5 eV off for Schottky and Frenkel pairs, nearly all in halides, and a like calculation of neutral oxygen vacancies was 0.8 eV off."}, "notes": ["Charges from +1 to −1 were calculated, in a supercell of 50 atoms whose images lie 11.8 Å apart. There, at one mean-value k-point, away from Γ, VASP relaxed eight defect structures with PBEsol, and then, with r²SCAN+rVV10, the best at each charge that the defect held. A relaxation stops, often at its first step in the second functional, once it is predicted to gain under 4 meV more in the first or 8 meV in the second, and that gain is counted. One that runs out of steps may have up to 50 meV left. The size correction (after Kumagai and Oba) uses a static permittivity of 15.5 to 17.2 by axis.", "Only the nearest neighbours are listed, so longer bonds may be left out.", "The remaining notes are on the crystal's structure and ground state.", "The ground state's two gaps alone don't show whether spin–orbit coupling has inverted the bands.", "Without spin–orbit coupling, the gap in r²SCAN+rVV10 of a compound of Pb, Bi or Po can be far wider than the real one, as it is in PbTe and Bi₂Te₃.", "With spin–orbit coupling a gap in r²SCAN+rVV10 is usually too narrow, unless the bands are inverted, so it needn't be nearer the real one than the gap without."], "caution": "Some of these results are doubtful; see the notes after them.", "structure": {"cell": {"a": 4.864, "c": 8.247}, "sites": [["Ba", "1a", 0, 0, 0], ["Mg", "2d", "1/3", "2/3", 0.3778], ["Bi", "2d", "1/3", "2/3", 0.7357]], "relaxed_in": "r²SCAN+rVV10", "starting_structure": "a measured one from the Crystallography Open Database"}, "values": {"host_band_gap_eV": 1.12, "stable_charges": [0, -1], "transition_levels": [{"charges": "0/-1", "above_valence_band_eV": 0.02, "below_conduction_band_eV": 1.1, "kind": "shallow acceptor"}], "formation_energy_with_fermi_level_at_valence_band_top_eV": {"0": 3.07, "-1": 3.09}, "formation_energy_with_fermi_level_in_mid_gap_eV": 2.53, "growth_for_these_energies": {"favours_the_defect": "most", "chemical_potentials_from_elements_at_0_K_eV": {"C": 0.0, "Bi": -1.4}, "in_equilibrium_with": ["elemental C", "elemental Mg", "solid Ba₂MgBi₂ (structure by analogy)"]}}, "ground_state": {"method": "r²SCAN+rVV10", "program": "our DFT code", "energy_above_hull_meV_per_atom": 0, "magnetic_order": "none"}, "notes_on_the_results": {"notes": ["Aligned by the mean electrostatic potential, HSE06's valence-band top lies 0.15 eV below r²SCAN+rVV10's, and its conduction-band bottom level with r²SCAN+rVV10's, whose gap is 0.97 eV with the supercell's settings. These values leave out spin–orbit coupling, which narrows the ground state's gap by 0.59 eV. Unless it is said below, a deep level stays put while those edges move, so its depth changes by that edge's shift.", "The level (0/−1) is shallow: no deeper state of its hole was found by a search that began in PBEsol, and a hydrogen-like model with a calculated band mass of 0.33 free-electron masses binds it by roughly 0.018 eV.", "At a charge of −1, it has 4 Mg at 2.21 to 2.27 Å, where Bi had 4 Mg at 2.96 Å and 3 Ba at 3.56 Å (of which 3 Ba are now 3.77 to 3.79 Å away), and lies 0.5 Å off the site.", "With the Fermi level at the valence-band top, the formation energy is 4.10 eV at a charge of +1. By these runs that charge is never stable, and in a larger cell the defect may not keep it."]}, "run_times": {"this_property": ["Our DFT code, r²SCAN single point, 2 runs (5 atoms): 4 s (75 k-points) and 6 s (288 k-points) on 4 vCPUs (AMD EPYC).", "Our DFT code, r²SCAN single point with band energies, 4 runs (5 atoms): from 5 s (75 k-points, bands at 12 k-points) to 8 s (75 k-points, bands at 68 k-points) on 4 vCPUs (AMD EPYC), summing to 26 s.", "Our DFT code, HSE06 single point with band energies (5 atoms, 144 k-points, bands at 2 k-points): 38 s on 16 vCPUs (AMD EPYC).", "Our DFT code, r²SCAN DFPT Γ-point phonons, permittivity and Born charges with their ground state (5 atoms, 196 k-points, 847-point k-mesh for the density and further k-points of its own for the field's response): 57 s on 16 vCPUs (AMD EPYC).", "pydefect, finite-size charge corrections, 7 runs: 2 to 3 s each on 4 vCPUs, summing to 15 s.", "Its runs, timed or not, include those on the perfect crystal, and any on an element, but not those behind its hull of competing phases."]}}